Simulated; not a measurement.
{"formula": "CdSbS2Cl", "space_group": "Pnma", "property": "point defect", "of": {"defect": "interstitial H"}, "method": {"name": "HSE06 supercell at one k-point, with the atoms held where r²SCAN left them after a search in PBEsol, and corrected for its size", "program": "VASP 6.6.1, with our DFT code for the band gap and the permittivities, and pydefect 0.10.1 for the correction", "known_error": "Hydrogen's levels were 0.09 eV from measured ones on average in eight semiconductors."}, "notes": ["Charges from +1 to −1 were calculated, in a supercell of 60 atoms whose images lie 9.7 Å apart. There, at one mean-value k-point, away from Γ, VASP relaxed eleven defect structures with PBEsol, and then, with r²SCAN, the best at each charge that the defect held. A relaxation stops, often at its first step in the second functional, once it is predicted to gain under 4 meV more in the first or 8 meV in the second, and that gain is counted. One that runs out of steps may have up to 50 meV left. The size correction (after Kumagai and Oba) uses a static permittivity of 14 to 63 by axis.", "Only its likeliest places were calculated, so a lower one may have been missed. Only the nearest neighbours are listed, so longer bonds may be left out.", "The remaining notes are on the crystal's structure and ground state.", "The gap in r²SCAN is typically 20 to 30% too narrow, by our tests."], "caution": "Some of these results are doubtful; see the notes after them.", "values": {"host_band_gap_eV": 2.41, "stable_charges": [1, -1], "transition_levels": [{"charges": "+1/-1", "above_valence_band_eV": 1.79, "below_conduction_band_eV": 0.61}]}, "structure": {"cell": {"a": 9.689, "b": 3.923, "c": 12.589}, "sites": [["Cd", "4c", -0.0029, 0.25, 0.2321], ["Sb", "4c", 0.316, 0.25, 0.9654], ["S", "4c", 0.0516, 0.25, 0.6104], ["S", "4c", 0.2392, 0.25, 0.3324], ["Cl", "4c", 0.431, 0.25, 0.6084]], "relaxed_in": "r²SCAN", "starting_structure": "a measured one from the Crystallography Open Database"}, "ground_state": {"method": "r²SCAN", "program": "our DFT code", "energy_above_hull_meV_per_atom": 0, "magnetic_order": "none"}, "notes_on_the_results": {"notes": ["VASP then ran HSE06 on four of the defect's structures and on the perfect cell, with the atoms held. Those are the states that were stable in r²SCAN or might become so, and the hybrid hasn't tested any other charge. The valence-band top is the perfect cell's highest level, moved by r²SCAN's step from its k-point to the true top, and the gap of 2.4 eV is HSE06's by our DFT code. These values leave out spin–orbit coupling, which narrows the ground state's gap by 0.06 eV.", "As the Fermi level rises through the gap, the defect's charge goes from +1 to −1. (+1/−1) lies 1.79 eV above the valence-band top and 0.61 eV below the conduction-band bottom. It takes more than one electron at once (negative U), and there the charge 0 lies 0.37 eV higher.", "Counting from the valence-band top, the study from r²SCAN's energies, in the same gap, has (+1/−1) at 1.76 eV.", "At a charge of +1, it has 2 Cl at 1.53 to 1.63 Å. At a charge of −1, it has 2 Sb at 1.90 Å and 1 S at 2.30 Å.", "HSE06 often makes so wide a gap too narrow, by a few tenths of an eV or, in the widest, by over 2 eV, so levels may lie further from one edge or both than is given, and one just inside the true gap may be missed."]}, "run_times": {"this_property": ["Our DFT code, r²SCAN single point, 2 runs (20 atoms): 15 s (20 k-points) and 27 s (84 k-points) on 4 vCPUs (AMD EPYC).", "Our DFT code, HSE06 single point with band energies (20 atoms, 24 k-points, bands at 3 k-points): 2.1 min on 32 vCPUs (AMD EPYC).", "Our DFT code, r²SCAN single point with band energies (20 atoms, 48 k-points, bands at 4 k-points): 20 s on 4 vCPUs (AMD EPYC).", "Our DFT code, r²SCAN DFPT Γ-point phonons, permittivity and Born charges with their ground state (20 atoms, 40 k-points, further k-points of its own for the field's response): 2.2 min on 16 vCPUs (AMD EPYC).", "pydefect, finite-size charge corrections, 20 runs: 2 to 5 s each on 4 vCPUs (AMD EPYC), summing to 57 s.", "Its runs, timed or not, include those on the perfect crystal, and the semilocal search for the defect's structures."]}}